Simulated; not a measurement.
{"fragment": "SiN(C(CH3)(NCH3))(CH3)", "formula": "SiC4H9N2", "face": "CoSi₂(111)", "about": "Part of a network of reactions for the thermal atomic layer deposition of CoSi2 on itself. The slab was cut from the crystal at rev-vdW-DF2's lattice (a = 5.349 Å), and is 10.7 Å thick, with its lowest 50% of atoms held and Si outermost. In rev-vdW-DF2 it had the lowest surface energy of 18 endings of 9 low-index faces that aren't polar, each in its smallest cell, at chemical potentials midway between those of the film's equilibria with its two neighbouring solids. In rev-vdW-DF2's tests of this slab with Cl, CO and an adatom, a finer k-mesh than the energies' moved an energy of adsorption by up to 0.02 eV (1.6%), a wider cell (where the site was the same) by 0.01 eV (1.2%), and more held layers by 0.09 eV (7.5%), where the percentages are of those energies' mean size.", "method": "Plane-wave PAW DFT. rev-vdW-DF2 made the structures and vibrations, from starts that learned potentials proposed, and r²SCAN+rVV10, optB88-vdW and RPBE are single points on those structures. optB88-vdW is close kin to rev-vdW-DF2, so their agreement shows little, and RPBE has no dispersion, so it binds large fragments too weakly. A star marks what is adsorbed. Each fragment is alone in its cell on a clean face, where a film that grows is crowded and rough. Energies are electronic, with no zero-point energy unless they say so. The slab is Co36Si72, with its lowest 54 atoms held, in a cell of 1.12 nm² by 30 Å, with a dipole correction. Its k-mesh is 2×2 shifted for structures and 3×3 shifted for energies, which are extrapolated from a Gaussian smearing of 0.2 eV. Each energy had a search for lower electronic states. rev-vdW-DF2's also tested for a magnet, and the other methods have spin only where it found one. Free molecules and solids were relaxed in rev-vdW-DF2 too, in cells and meshes of their own, and each method has one cutoff for them and the slab. Atoms count as bonded within 1.22 times the sum of their covalent radii plus 0.1 Å, and hollows of different stacking aren't told apart. Wavenumbers are with the slab held still, so by the reduced mass the stretch of a bond to one of its atoms is too low, by up to about half where that atom is much the lighter.", "search": "The learned potential PET-MAD relaxed 112 starts, which were made by docking it at random sites. It then tried 96 changes to the lowest. Another learned potential relaxed 144 more starts. DFT relaxed 2 of the proposed structures.", "known_errors": ["Against 9 binding energies of H, O and small molecules on Ru, Rh and Ir, derived from measurements, the mean absolute error was 0.33 eV (29% of the mean size) in rev-vdW-DF2, 0.49 (43%) in r²SCAN+rVV10, 0.33 (29%) in optB88-vdW and 0.29 (25%) in RPBE. In rev-vdW-DF2, all of them were too strong. RPBE's error is mostly that of NH₃ and two alkanes, which it binds too weakly or not at all. In rev-vdW-DF2, 7 differences between them of over 0.2 eV (0.61 on average) were 25% off, and 100% had the right sign. So rev-vdW-DF2 missed our pass mark (0.2 eV and 25%, with differences under 50% off and 85% right in sign). Trends between faces are barely tested. No measured case had a halogen, a precursor or a large ligand, or was on Mo or a compound.", "A random 75 early fragments were searched again, about three times as hard and from another seed. In rev-vdW-DF2 that found a state over 0.1 eV lower (3% of a mean formation energy) in 6 of them, by at most 0.8 eV. The larger ones among them had had about 50 to 65 starts on PET-MAD, where later ones have 112."], "first_starts_that_became_something_else_on_PET-MAD": {"[CH3][N]1[Si]2[N]([CH3])[C]12[CH3]*": 9, "Me-amd* + Si*": 7, "cyclo[C(CH3)(NCH3)N(CH3)Si]*": 2, "CH3CNCH3* + SiNCH3*": 1}, "formation_energy_eV": {"reaction": "4 CH4(g) + 2 NH3(g) + SiH4(g) → SiN(C(CH3)(NCH3))(CH3)* + 8.5 H2(g)", "rev-vdW-DF2": 2.27, "r²SCAN+rVV10": 2.47, "optB88-vdW": 2.38, "RPBE": 4.07, "range": "1.80 eV, 64% of their mean size (0.20 eV without RPBE)", "signs": "agree"}, "in_rev-vdW-DF2": {"bonded": "N to 1 Si; Si to 3 Co and 4 Si", "bonds_to_the_slab_Å": {"N5–Si(s)": [1.89], "Si16–Co(s)": [2.4, 2.4, 2.41], "Si16–Si(s)": [2.41, 2.43, 2.43, 2.46]}, "own_bonds_Å": {"C1–N5": 1.47, "N5–C6": 1.34, "C6–C7": 1.5, "C6–N11": 1.34, "N11–C12": 1.47, "N11–Si16": 1.81}, "bader_charge_e": -0.01, "bader_charges_e": {"C1": 0.31, "N5": -1.35, "C6": 1.02, "C7": 0.02, "N11": -1.42, "C12": 0.32, "Si16": 0.83}, "work_function_eV": {"clean": 5.15, "with_it": 3.26}, "d_band_centre_of_the_bonded_atoms_when_clean_eV": -1.26, "largest_move_of_a_slab_atom_Å": 0.44, "poses_and_their_eV_above_it_on_the_structures_mesh": [["N to 1 Si; Si to 3 Co and 4 Si", 0.0], ["N to 1 Si; Si to 1 Co and 2 Si", 0.78]], "structure_Å": "C1 0.00 0.00 2.91; H2 -0.90 -0.15 3.52; H3 0.89 -0.14 3.54; H4 0.01 -0.76 2.12; N5 0.00 1.32 2.26; C6 0.00 2.40 3.06; C7 -0.01 2.22 4.55; H8 0.88 1.65 4.87; H9 -0.02 3.17 5.08; H10 -0.89 1.64 4.85; N11 0.00 3.63 2.53; C12 0.00 4.84 3.36; H13 -0.91 4.90 3.99; H14 0.01 5.71 2.70; H15 0.89 4.89 4.00; Si16 0.01 3.83 0.73; Si(s) 0.00 1.39 0.37; Si(s) 0.01 3.82 -1.68; Co(s) -1.73 2.76 -0.54; Co(s) 1.75 2.76 -0.54; Co(s) 0.01 5.87 -0.53; Si(s) 2.05 4.97 0.06; Si(s) -2.03 4.97 0.06"}, "run_times": ["a search for a fragment's poses with the learned potential PET-MAD (124 atoms): 1,410 s on 16 vCPUs (AMD EPYC).", "relaxations with a learned potential, and not DFT (124 atoms): 30 s on one shared H100.", "rev-vdW-DF2 relaxation of a slab, 3 runs (108 to 124 atoms): 32 to 364 s each on 16 vCPUs (AMD EPYC).", "rev-vdW-DF2 single point on a slab, with a search for lower electronic states, 3 runs (108 to 124 atoms): 27 to 452 s each on 16 vCPUs (AMD EPYC).", "r²SCAN+rVV10 single point on a slab, with a search for lower electronic states, 2 runs (108 to 124 atoms): 159 to 334 s each on 16 vCPUs (AMD EPYC).", "optB88-vdW single point on a slab, with a search for lower electronic states, 2 runs (108 to 124 atoms): 43 to 55 s each on 16 vCPUs (AMD EPYC).", "RPBE single point on a slab, with a search for lower electronic states, 2 runs (108 to 124 atoms): 38 to 45 s each on 16 vCPUs (AMD EPYC).", "rev-vdW-DF2 force constants of an adsorbate by finite differences in the DFT code, 3 runs (124 atoms): 505 to 585 s each on 16 vCPUs (AMD EPYC)."]}